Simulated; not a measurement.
{"formula": "KAgLaCl5", "space_group": "C2/c", "property": "effective masses", "method": {"name": "r²SCAN+rVV10 without spin–orbit coupling or phonons, as the bare bands' conductivity masses, averaged over each edge's carriers at 300 K", "program": "The DFT code and BoltzTraP2 26.3.1"}, "notes": ["A carrier's mass is the harmonic mean over directions.", "The distance to the next band is the least at one k-point, among the states within 0.1 eV of the edge.", "A density-of-states mass gives the effective density of states at 300 K, and can lie under the conductivity mass where a band isn't parabolic.", "Values are capped at 50 mₑ. A heavier mass is only rough, and the interpolation's noise can make it far too light.", "Coordinates of k are in the reciprocal axes of the conventional cell.", "The remaining notes are on the crystal's structure and ground state.", "r²SCAN+rVV10 puts Cu's and Ag's filled d levels too high, so such a compound's gap is typically 1 to 2 eV too narrow, and can close."], "caution": "Some of these results are doubtful; see the notes after them.", "structure": {"cell": {"a": 8.555, "b": 12.234, "c": 9.788, "beta": 106.93}, "sites": [["K", "4e", 0, 0.3735, 0.25], ["Ag", "4e", 0, 0.6697, 0.25], ["La", "4a", 0, 0, 0], ["Cl", "4e", 0, 0.1121, 0.25], ["Cl", "8f", 0.1421, 0.1899, 0.6299], ["Cl", "8f", 0.1785, 0.4318, 0.9685]], "relaxed_in": "r²SCAN+rVV10", "starting_structure": "a calculated one from the Alexandria database"}, "values": {"electron_mass_mₑ": "over 50", "electron_masses_by_direction_mₑ": {"at 3° from c": 33, "at 3° from the normal to the bc plane": "over 50", "along b": "over 50"}, "electron_density_of_states_mass_mₑ": 27, "effective_density_of_conduction_states_at_300_K_per_cm3": 3.6e+21, "conduction_bottom_at": "Γ", "distance_to_the_next_conduction_band_eV": 0.0, "hole_mass_mₑ": 12, "hole_masses_by_direction_mₑ": {"at 7° from the normal to the bc plane": 8.3, "along b": 12, "at 7° from c": 25}, "hole_density_of_states_mass_mₑ": 11, "effective_density_of_valence_states_at_300_K_per_cm3": 8.7e+20, "valence_top_at": "Γ", "distance_to_the_next_valence_band_eV": 0.0}, "ground_state": {"method": "r²SCAN+rVV10", "program": "dft", "energy_above_hull_meV_per_atom": 115, "magnetic_order": "none"}, "notes_on_the_results": {"notes": ["Electrons, whose edge lies at Γ: 33.4 mₑ at 3° from c, 230 at 3° from the normal to the bc plane and 380 along b, with a harmonic mean of 81. Their density-of-states mass, with all bands and valleys, is 27.4 mₑ. At the edge's own wavevector, the next band lies 0.02 eV higher. Among the states within 0.1 eV of the edge, that vertical distance falls to zero.", "With spin–orbit coupling the conduction bottom is at the zone-boundary point k = (0.5, 0.5, 0), so the electrons' masses may differ from these."], "on_the_method": {"known_error": "We have no test on bands as narrow as its electrons' and holes', whose masses depend strongly on the functional, and whose real carriers often hop as small polarons."}}, "run_times": {"this_property": ["r²SCAN+rVV10 single point with band energies, 5 runs (16 atoms, 3×3×3 k-mesh): from 20 s (bands at 39 k-points) to 75 s (bands at 320 k-points) on 16 vCPUs, summing to 4.0 min.", "BoltzTraP2, band interpolation and Boltzmann transport (16 atoms, 22 bands, 316 irreducible k-points): 6 s on 4 vCPUs (AMD EPYC).", "Together these used 65 vCPU-minutes."]}}